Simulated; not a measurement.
{"property": "XPS core-level shifts at a defect", "host": "germanium", "formula": "Ge", "space_group": "Fd-3m", "defect": "In on a site of Ge next to Si on a site of Ge", "symbol": "In_Ge–Si_Ge(-1)", "charge": -1, "series": ["Core-level shifts of Si in germanium", "Core-level shifts of In in germanium", "Core-level shifts of the host's atoms around a guest on a site of Ge next to Si on a site of Ge in germanium"], "method": "Every value is calculated by DFT, and not measured, in the plane-wave PAW program VASP 6.6.1. The cell has 216 sites, on the measured lattice (at 298 K, doi:10.1107/S0021889875010965), with one mean-value k-point, a cutoff of 410 eV, a finer grid for the density than usual and the PAW files Ge_GW, In_d and Si_GW. The Ge that gets a hole has Ge_d_GW instead, whose d shell is in the valence, both with the hole and without, but not in the relaxation or the table of atoms. The start is the lowest state of this charge in an earlier search of many sites, shapes and spins, in r²SCAN and HSE06. Its relaxation is in the meta-GGA r²SCAN, as a closed shell. That state's bonds, charges and core levels are used to choose at most three atoms, within 5.5 Å of the defect. On that structure, r²SCAN, the screened hybrid HSE06 and the GGA PBEsol give each one's binding energy as the difference of two total energies (ΔSCF), without and with a whole core hole. Its electron leaves the cell, the valence electrons relax, and the atoms and the other core electrons are held. The hole has no spin, and there is no spin–orbit coupling. Such an energy holds a constant of the PAW file, so only its shift is given, from a reference in the same supercell. Our own code aligns each cell with the perfect one by its far atoms' core levels, and takes out the potential of a charged defect's images, as Kumagai and Oba's point charges (Phys. Rev. B 89, 195205) in the crystal's calculated static permittivity. Bader charges are from critic2, with the smooth valence density summed in the whole density's basins, so they can differ from all-electron ones. The warm-ups start from neutral atoms' density, which in a charged cell draws a harmless warning from VASP's mixer (BRMIX).", "definitions": "A positive shift is to a higher binding energy. It's that between two peaks of one sample, with one Fermi level, in the limit of few defects. A defect that moves the Fermi level also moves all the peaks together, which isn't counted. A charged defect's own potential is counted, with no screening by free carriers or by a nearby defect of the other sign. The initial-state part is from the Kohn–Sham core level in the ground state, and the screening part is the rest, which is negative where the electrons screen the hole better than at the reference. The final state is the one that an SCF with a closed shell reached, and there are no satellites, widths or intensities. Few atoms lie beside a dilute defect, so a shift doesn't show that its peak could be seen. A small v is a vacancy.", "lab_check": "This method missed its lab check, whose mark was a mean miss of 25%. On 36 shifts of a host's atom with one or two known bonds changed, r²SCAN's mean miss was 0.63 eV, or 56% of the measured shifts' mean size (59% in HSE06 and 52% in PBEsol). Of the 34 that were measured at 0.3 eV or more, it gave 33 the right sign and 1 almost no shift, but it gave the smaller shift of Si–H in silicon the wrong sign. All are lines of O, C, Si, Ge or As, so no metal's line was checked, and none was measured at a lone defect in a bulk crystal. They are of the same bond at a surface, at an interface or in a film, where its strain, screening and charge differ. Our shift was too large in 13 of the 14 where our defect was charged (mostly O–H), and too small in 15 of the 22 where it was neutral. On 6 shifts between two forms of a guest, mostly in heavily doped or implanted samples, r²SCAN's mean miss was 2.55 eV (89%), with every sign right. Most of that miss is from two shifts in SiO₂ between forms of opposite charge, which it made about 2.5 times too large.", "known_error": "In our tests in r²SCAN, a cell about twice as large moved 35 shifts at 16 charged defects by a mean 0.02 eV (1.5% of their mean size) and at most 0.08, and 12 shifts at 6 neutral ones by a mean 0.04 eV (6%) and at most 0.15, at a deep defect in silicon. A cutoff of 600 eV with harder PAW files for the light elements moved 20 shifts by a mean 0.01 eV (0.7%). Like atoms' core levels in the perfect cells differ by up to 0.04 eV, and mostly by under 0.01, so a shift of under 0.1 eV means little. Searching 61 defects again, with three times the random moves, found a lower state at 7 of their 183 stable charges (4%).", "notes": ["With one k-point, atoms that should be alike beside a deep defect in silicon can differ in their places and shifts, and the most shifted of them is the one given. This host's narrow gap probably gives it the same error.", "In our tests on a few gas molecules, the frozen core of this PAW file for Si made Si 2p shifts about 10% larger than all-electron ΔSCF's in PySCF with bonds to F or Cl, and about 20% with bonds to O."], "lines": [{"line": "Si 2p", "atom": "Si1", "which": "the defect's own Si", "neighbours_in_r²SCAN": "3 Ge at 2.39 Å and 1 In at 2.52 Å", "Bader_charge_in_r²SCAN_e": 0.24, "against": "the line of Si_Ge(0) in the same crystal", "shift_eV": {"r²SCAN": -0.69, "HSE06": -0.7}, "no_value": {"PBEsol": "With the core hole, the far atoms feel about half of the usual charge or less, by a rough test of ours. So unless a filled defect level is only polarised, the valence band may have given the defect much of an electron, leaving a hole spread over the cell, whose energy this cell can't give."}, "agreement_between_methods": "The two methods agree on the sign. They span 0.01 eV, or 1% of their mean size.", "parts_in_r²SCAN_eV": {"initial_state": -0.68, "screening": -0.01}, "alignment_and_images_included_in_r²SCAN_eV": -0.12, "reference_sites_in_r²SCAN": [{"neighbours": "4 Ge at 2.41 Å", "Bader_charge_e": 0.35}], "shift_in_r²SCAN_in_a_cell_of_440_sites_eV": -0.7}, {"line": "In 3d", "atom": "In2", "which": "the defect's own In", "neighbours_in_r²SCAN": "1 Si at 2.52 Å and 3 Ge at 2.56 Å", "Bader_charge_in_r²SCAN_e": 0.35, "against": "the line of In_Ge(-1) in the same crystal", "shift_eV": {"r²SCAN": -0.01, "HSE06": -0.01, "PBEsol": -0.01}, "agreement_between_methods": "The three methods agree that it's within 0.1 eV of zero. They span 0.00 eV.", "parts_in_r²SCAN_eV": {"initial_state": 0.0, "screening": -0.01}, "alignment_and_images_included_in_r²SCAN_eV": 0.01, "reference_sites_in_r²SCAN": [{"neighbours": "4 Ge at 2.55 to 2.56 Å", "Bader_charge_e": 0.38}], "shift_in_r²SCAN_in_a_cell_of_440_sites_eV": -0.01}, {"line": "Ge 2p", "atom": "Ge6", "which": "the Ge whose bonds the defect changes most, or one of several such, which is on or near a site of its own, 2.6 Å from the nearest part of the defect", "neighbours_in_r²SCAN": "3 Ge at 2.43 Å and 1 In at 2.56 Å", "Bader_charge_in_r²SCAN_e": -0.12, "against": "the line of Ge in the perfect crystal", "note": "With the hole the far atoms feel only part of the charge that they do of a hole in the perfect crystal (74% in PBEsol). So some charge may have fallen towards that hole, or another final state may lie close by, and this shift is less sure.", "shift_eV": {"r²SCAN": -0.61, "HSE06": -0.62, "PBEsol": -0.55}, "agreement_between_methods": "The three methods agree on the sign. They span 0.07 eV, or 12% of their mean size.", "parts_in_r²SCAN_eV": {"initial_state": -0.58, "screening": -0.03}, "alignment_and_images_included_in_r²SCAN_eV": -0.11, "reference_sites_in_r²SCAN": [{"neighbours": "4 Ge at 2.45 Å", "Bader_charge_e": 0.0}], "shift_in_r²SCAN_in_a_cell_of_440_sites_eV": -0.61}], "structure_in_r²SCAN": {"shape": "One Si lies on a 4-fold site of Ge, with 3 Ge at 2.39 Å and 1 In at 2.52 Å. One In lies on a 4-fold site of Ge, with 1 Si at 2.52 Å and 3 Ge at 2.56 Å. Those two atoms are 2.52 Å apart.", "largest_force_eV_per_Å": 0.02, "triplet_above_the_closed_shell_at_this_structure_and_k_point_eV": 0.66, "nearest_and_most_shifted_atoms": {"columns": "atom, x, y and z (Å from the defect's middle), Bader charge (e), and initial-state shift (eV; Ge 2p, In 3d and Si 2p) from its own site in the perfect crystal, or for one of the defect's own atoms from its reference. The initial-state shifts of Ge are rough here, with the d shell frozen, which has moved them by up to 0.6 eV, or more than their size", "rows": ["Si1 -0.728 -0.728 0.728 +0.24 -0.68", "In2 0.728 0.728 -0.728 +0.35 +0.00", "Ge3 0.720 -2.068 2.068 -0.11 -0.28", "Ge4 -2.068 -2.068 -0.720 -0.11 -0.28", "Ge5 -2.068 0.720 2.068 -0.11 -0.28", "Ge6 2.224 2.224 0.707 -0.12 -0.67", "Ge7 2.224 -0.707 -2.224 -0.12 -0.67", "Ge8 -0.707 2.224 -2.224 -0.12 -0.67", "Ge9 -3.497 -3.498 0.648 +0.00 -0.19", "Ge10 -3.497 -0.648 3.498 +0.00 -0.19", "Ge11 -0.648 -3.498 3.497 +0.00 -0.19", "Ge12 2.167 -0.648 3.462 +0.00 -0.14", "Ge13 2.167 -3.462 0.648 +0.00 -0.14", "Ge14 -3.462 -0.648 -2.168 +0.00 -0.14", "Ge15 -0.649 2.167 3.462 +0.00 -0.14", "Ge16 -3.462 2.168 0.648 +0.00 -0.14", "Ge17 0.788 3.613 2.086 +0.00 -0.26", "Ge18 0.788 -2.086 -3.613 +0.00 -0.26"]}, "references": {"In_Ge(-1)": "One In lies on a 4-fold site of Ge, with 4 Ge at 2.55 to 2.56 Å.", "Si_Ge(0)": "One Si lies on a 4-fold site of Ge, with 4 Ge at 2.41 Å."}, "primitive_cell_Å": ["0.0000 2.8289 -2.8289", "-2.8285 -2.8288 0.0000", "0.0000 2.8289 2.8289"], "supercell_matrix": [[3, 6, 3], [3, 0, 3], [3, 0, -3]], "nearest_image_Å": 17}, "run_times": ["r²SCAN relaxation in VASP, with core levels and a triplet's single point, 3 runs (216 atoms): 640 to 946 s each on 16 vCPUs (AMD EPYC, Intel Xeon).", "r²SCAN relaxation of the perfect cell in VASP, with core levels (216 atoms): 403 s on 16 vCPUs (AMD EPYC).", "r²SCAN single point in VASP, and its Bader charges in critic2, 4 runs (216 atoms): 897 to 1,464 s each on 16 vCPUs (AMD EPYC, Intel Xeon).", "r²SCAN single points without a core hole and with each, in VASP, from a semilocal warm-up, 5 runs (216 atoms): 1,184 to 2,427 s each on 16 vCPUs (AMD EPYC, Intel Xeon).", "HSE06 single point without a core hole, in VASP, from a semilocal warm-up, 6 runs (216 atoms): 1,335 to 3,268 s each on 16 vCPUs (AMD EPYC, Intel Xeon).", "HSE06 single point with a core hole, in VASP, from a semilocal warm-up, 6 runs (216 atoms): 1,423 to 2,260 s each on 16 vCPUs (AMD EPYC, Intel Xeon).", "PBEsol single points without a core hole and with each, in VASP, from a semilocal warm-up, 5 runs (216 atoms): 281 to 966 s each on 16 vCPUs (AMD EPYC, Intel Xeon).", "PBEsol single point without a core hole, in VASP, from a semilocal warm-up (216 atoms): 180 s on 16 vCPUs (AMD EPYC).", "r²SCAN relaxation in VASP, with core levels and a triplet's single point, 3 runs (440 atoms): 2,711 to 7,195 s each on 32 vCPUs (AMD EPYC, Intel Xeon).", "r²SCAN relaxation of the perfect cell in VASP, with core levels (440 atoms): 1,088 s on 32 vCPUs (Intel Xeon).", "r²SCAN single points without a core hole and with each, in VASP, from a semilocal warm-up, 5 runs (440 atoms): 2,186 to 8,307 s each on 32 vCPUs (AMD EPYC, Intel Xeon)."]}